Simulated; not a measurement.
{"formula": "AgIn2SbTe2", "space_group": "Cmc2_1", "property": "Seebeck coefficient against doping and temperature", "of": {"carriers": "electrons"}, "method": {"name": "Boltzmann equation at a constant relaxation time, on r²SCAN's bands with spin–orbit coupling and without rVV10", "program": "The DFT code and BoltzTraP2 26.3.1", "known_error": "In our tests on 18 doped crystals with gaps under 1 eV in r²SCAN, it missed 76 measured coefficients by 24 μV/K in the median, and nine in ten by under 100."}, "notes": ["BoltzTraP2 interpolated the bands from 271 k-points that symmetry leaves distinct, and misses further points near the edges by about 3 meV.", "The undoped values hang on the gap, and the coefficient above all on the assumption that electrons and holes have the same relaxation time.", "Each mass is that of one parabolic band with as many electrons and the same conductivity or Seebeck coefficient. Those are of the electrons alone, and count the undoped crystal's own among them.", "The values without an axis are for grains of all orientations side by side.", "While one sign of carrier conducts, the coefficient depends on how the relaxation time changes with energy, and not on its length. The second set of values has scattering in proportion to the density of states, which in doped crystals missed measurements by more, nearly always falling short, and sometimes had the wrong sign.", "Doping only moves the Fermi level in the static crystal's bands, which is crude at 10²¹ per cm³. Phonon drag and polarons are left out, and whether the crystal can be so doped or so heated isn't calculated.", "The remaining notes are on the crystal's structure and ground state.", "r²SCAN+rVV10 puts Cu's and Ag's filled d levels too high, so such a compound's gap is typically 0.6 to 1.1 eV too narrow, and can close."], "caution": "Some of these results are doubtful; see the notes after them.", "structure": {"cell": {"a": 13.727, "b": 7.895, "c": 7.571}, "sites": [["Ag", "4a", 0, 0.1789, 0], ["In", "8b", 0.154, 0.3202, 0.4859], ["Sb", "4a", 0, 0.1376, 0.3532], ["Te", "8b", 0.168, 0.3369, 0.8666]], "relaxed_in": "r²SCAN+rVV10", "starting_structure": "a calculated one from the Alexandria database"}, "values": {"net_doping_per_cm3": [1e+18, 1e+19, 1e+20, 1e+21], "seebeck_coefficient_microvolt_per_K": {"300 K": [-175, -56, -75, null], "600 K": [-137, -124, -128, null], "900 K": [-119, -163, -175, null]}, "seebeck_coefficient_with_scattering_by_density_of_states_microvolt_per_K": {"300 K": [-132, -15, 91, null], "600 K": [-137, -46, 57, null], "900 K": [-109, -79, 21, null]}, "seebeck_coefficient_by_axis_microvolt_per_K": {"a": {"300 K": [-188, -61, -81, null], "600 K": [-210, -136, -139, null], "900 K": [-240, -228, -195, null]}, "b": {"300 K": [-187, -61, -85, null], "600 K": [-162, -137, -144, null], "900 K": [-170, -201, -194, null]}, "c": {"300 K": [-166, -52, -63, null], "600 K": [-105, -111, -110, null], "900 K": [-56, -118, -150, null]}}, "conductivity_over_relaxation_time_1e18_per_ohm_m_s": {"300 K": [0.35, 2.6, 11, null], "600 K": [0.7, 2.2, 9.8, null], "900 K": [1.7, 2.2, 8.4, null]}, "conductivity_over_relaxation_time_by_axis_1e18_per_ohm_m_s": {"a": {"300 K": [0.16, 1.4, 6.5, null], "600 K": [0.32, 1.2, 5.9, null], "900 K": [0.77, 1.2, 5.1, null]}, "b": {"300 K": [0.27, 2.3, 12, null], "600 K": [0.59, 2.0, 10, null], "900 K": [1.5, 2.1, 9.1, null]}, "c": {"300 K": [0.62, 4.0, 14, null], "600 K": [1.2, 3.5, 13, null], "900 K": [2.7, 3.4, 11, null]}}, "undoped_seebeck_coefficient_microvolt_per_K": {"300 K": -166, "600 K": -113, "900 K": -110}, "undoped_seebeck_coefficient_with_scattering_by_density_of_states_microvolt_per_K": {"300 K": -309, "600 K": -155, "900 K": -112}, "undoped_seebeck_coefficient_by_axis_microvolt_per_K": {"a": {"300 K": -329, "600 K": -221, "900 K": -241}, "b": {"300 K": -190, "600 K": -143, "900 K": -164}, "c": {"300 K": -126, "600 K": -72, "900 K": -46}}, "undoped_conductivity_over_relaxation_time_1e18_per_ohm_m_s": {"300 K": 0.047, "600 K": 0.6, "900 K": 1.6}, "undoped_conductivity_over_relaxation_time_by_axis_1e18_per_ohm_m_s": {"a": {"300 K": 0.017, "600 K": 0.26, "900 K": 0.73}, "b": {"300 K": 0.034, "600 K": 0.49, "900 K": 1.4}, "c": {"300 K": 0.09, "600 K": 1.0, "900 K": 2.7}}, "undoped_carriers_of_each_sign_per_cm3": {"300 K": 1.1e+17, "600 K": 1.8e+18, "900 K": 8.2e+18}, "fermi_level_above_the_conduction_band_bottom_eV": {"300 K": [0.02, 0.17, 0.4, null], "600 K": [0.02, 0.14, 0.35, null], "900 K": [0.05, 0.09, 0.29, null]}, "conductivity_mass_in_electron_masses": {"300 K": [0.082, 0.11, 0.26, null], "600 K": [0.1, 0.13, 0.29, null], "900 K": [0.18, 0.2, 0.34, null]}, "seebeck_mass_in_electron_masses": {"300 K": [0.078, 0.088, 0.56, null], "600 K": [0.091, 0.11, 0.53, null], "900 K": [0.19, 0.21, 0.56, null]}, "highest_power_factor_over_relaxation_time_1e10_W_per_m_K2_s": {"300 K": 13, "600 K": 35, "900 K": 50}, "doping_at_that_power_factor_per_cm3": {"300 K": 4e+20, "600 K": 5e+20, "900 K": 6e+20}, "seebeck_coefficient_at_that_power_factor_microvolt_per_K": {"300 K": -68, "600 K": -105, "900 K": -126}, "with_a_coefficient_of_at_least_100_microvolt_per_K": {"highest_power_factor_over_relaxation_time_1e10_W_per_m_K2_s": {"300 K": 1.1}, "doping_at_that_power_factor_per_cm3": {"300 K": 2e+18}, "seebeck_coefficient_at_that_power_factor_microvolt_per_K": {"300 K": -141}}, "gap_of_these_bands_eV": 0.18}, "ground_state": {"method": "r²SCAN+rVV10", "program": "dft", "energy_above_hull_meV_per_atom": 85, "magnetic_order": "none"}, "notes_on_the_results": {"notes": ["The undoped crystal's own electrons and holes change the coefficient by 10 μV/K or more up to 10¹⁸ per cm³ at 600 K and up to 10¹⁹ at 900 K, and the second set's often at heavier doping and lower temperature too. Those values hang on the gap, and on giving electrons and holes the same relaxation time. r²SCAN usually makes a gap too narrow. HSE06 gives these bands a gap of 0.35 eV.", "The bands have a gap of 0.18 eV, against a gap of 0.25 eV without spin–orbit coupling.", "Within 0.3 eV of their bottom, the conduction bands have minima at Γ (one valley).", "A null Seebeck coefficient at one doping is where the Fermi level would lie over 0.5 eV beyond the gap, which wasn't calculated.", "The highest power factor is sought among the dopings of 10¹⁷ to 10²¹ per cm³ that give the coefficient the carriers' own sign, and leave the Fermi level within 0.5 eV of the gap. At 300 K its coefficient is under 100 μV/K in size, so the carriers' own conduction of heat would leave a poor thermoelectric."]}, "run_times": {"this_property": ["r²SCAN single point, 2 runs (12 atoms): 17 s (3×3×3 k-mesh) and 32 s (96 k-points) on 4 vCPUs (AMD EPYC).", "r²SCAN single point with band energies (12 atoms, 72 k-points, bands at 76 k-points): 24 s on 16 vCPUs (AMD EPYC).", "r²SCAN single point with band energies, 5 runs (12 atoms, 72 k-points): from 34 s (bands at 7 k-points) to 37 s (bands at 10 k-points) on 4 vCPUs (AMD EPYC), summing to 2.9 min.", "r²SCAN+SOC single point with band energies, 4 runs (12 atoms, 48 k-points): from 29 s (bands at 24 k-points) to 2.8 min (bands at 88 k-points) on 16 vCPUs, summing to 5.8 min.", "BoltzTraP2, band interpolation and Boltzmann transport (12 atoms, 16 bands, 271 irreducible k-points): 9 s on 4 vCPUs (AMD EPYC).", "BoltzTraP2, band interpolation and search for valleys (12 atoms, 16 bands, 271 irreducible k-points): 6 s on 4 vCPUs (AMD EPYC).", "Together these used 1.9 vCPU-hours."]}}